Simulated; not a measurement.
{"material": "amorphous Zr₄₉Si₃₅Hf₁₆ oxide", "nominal_atomic_percent": {"Hf": 5.33, "O": 66.67, "Si": 11.67, "Zr": 16.33}, "how_its_cells_were_made": "The learned potential PET-MAD-S 1.6 cooled 6 melts of about 100 atoms (starting temperature 3900 to 4300 K) at 86 to 95 K/ps, with its pressure corrected to DFT's, to 45% of their starting temperature, and then to 300 K in a few ps. VASP, in r²SCAN+rVV10 without spin, then relaxed each glass's atoms and volume at 0 K. Springs kept the hot anions from pairing. So fast a quench leaves more disorder than a real glass has, and the composition may really crystallise or unmix.", "cell": "Number 5 of 6. One cell's values scatter about the glass's.", "atoms_in_the_cell": {"Hf": 6, "O": 66, "Si": 11, "Zr": 16}, "structure": {"method": "A learned potential's quench, last relaxed in r²SCAN+rVV10 by our DFT code.", "cubic_cell_side_angstrom": 10.875, "positions_angstrom": {"Hf": [[3.4, 9.36, 4.57], [9.96, 2.8, 3.95], [0.24, 9.37, 0.81], [7.99, 1.41, 6.92], [6.21, 10.49, 1.17], [3.29, 7.88, 1.13]], "O": [[10.81, 1.06, 5.64], [5.97, 1.34, 4.37], [5.34, 0.9, 10.18], [2.46, 2.48, 5.94], [7.25, 8.7, 1.44], [0.74, 0.56, 8.66], [3.04, 6.5, 2.78], [4.08, 5.09, 6.68], [2.07, 3.02, 8.66], [9.68, 6.37, 6.03], [4.86, 3.73, 9.42], [4.8, 7.97, 4.13], [7.12, 10.0, 10.27], [5.57, 5.52, 3.59], [6.24, 10.82, 7.89], [6.3, 9.85, 3.39], [1.08, 2.53, 3.59], [5.54, 7.06, 6.35], [4.88, 1.12, 1.9], [6.84, 3.76, 2.19], [7.59, 5.05, 7.07], [8.22, 8.05, 8.18], [1.46, 5.05, 10.29], [2.7, 1.56, 0.27], [7.73, 10.74, 5.6], [7.78, 1.56, 9.22], [2.45, 4.71, 4.36], [10.86, 4.75, 8.15], [9.94, 0.36, 0.53], [4.47, 3.18, 3.51], [1.95, 6.71, 7.74], [9.49, 2.75, 1.82], [0.86, 10.63, 2.33], [4.41, 9.59, 1.1], [2.11, 9.59, 0.26], [5.05, 10.24, 5.75], [0.99, 5.02, 1.99], [4.54, 4.43, 1.22], [8.62, 2.81, 5.45], [7.37, 5.79, 0.05], [10.71, 3.01, 10.12], [9.53, 0.79, 3.29], [4.18, 9.03, 7.91], [10.4, 8.71, 4.73], [9.81, 8.78, 10.09], [9.42, 4.77, 3.43], [1.83, 10.18, 5.64], [5.2, 7.07, 1.35], [1.24, 7.34, 0.76], [2.66, 9.05, 2.83], [0.22, 3.9, 5.44], [9.93, 5.84, 0.43], [6.36, 2.51, 7.06], [3.73, 6.95, 10.13], [8.08, 6.51, 2.31], [3.44, 0.56, 3.78], [9.57, 2.46, 7.74], [5.68, 6.08, 8.7], [10.76, 8.62, 7.59], [3.65, 0.72, 7.78], [7.59, 0.99, 1.52], [0.68, 6.53, 4.15], [2.74, 7.63, 5.51], [9.09, 10.6, 8.14], [9.9, 8.21, 1.95], [7.73, 7.53, 4.64]], "Si": [[5.34, 4.22, 2.59], [0.68, 5.82, 0.59], [4.68, 1.58, 3.43], [9.47, 9.06, 8.45], [1.67, 3.33, 4.87], [9.14, 1.14, 1.73], [6.68, 0.4, 9.41], [1.73, 5.72, 3.24], [0.86, 3.94, 9.26], [4.74, 10.43, 7.39], [6.39, 10.7, 4.75]], "Zr": [[5.3, 5.66, 10.68], [7.51, 7.02, 6.62], [3.89, 7.05, 8.04], [4.14, 6.19, 4.92], [9.55, 4.29, 6.76], [1.55, 0.94, 6.91], [0.73, 7.36, 6.35], [3.67, 2.06, 9.57], [9.96, 1.32, 9.43], [9.55, 6.98, 3.8], [8.49, 7.53, 0.42], [2.9, 0.1, 1.62], [6.38, 7.64, 2.97], [0.16, 10.49, 4.27], [5.67, 4.27, 7.61], [8.51, 4.59, 1.59]]}}, "density": {"method": "The volume that VASP's r²SCAN+rVV10 gave after the learned potential's quench.", "known_error": "It was 4% from the measured density (root mean square) in 45 oxide glasses and dense films.", "g_per_cm3": 5.03}, "thermal_conductivity": {"method": "Calculated by the harmonic theory of Allen and Feldman, in r²SCAN+rVV10 without spin, by our plane-wave PAW DFT code. That relaxed the cell's atoms again at its volume, to 0.003 eV/Å, and found its force constants by perturbation theory, at 500 eV and Γ. They were interpolated to 4×4×4 wavevectors, with the long-ranged forces of the Born charges. A mode's diffusivity sums its couplings to the others by the heat flux, and we gave that sum's delta function a Gaussian's standard deviation of 1.3 meV, which is four spacings of the lower half of the modes. The modes have Bose–Einstein statistics, and the structure is frozen at every temperature. Anharmonicity, the long free paths of sound waves, any electrons' heat and a film's interfaces are left out.", "known_error": "It usually reads low, and it failed its check on films. For about 55 bulk oxide glasses at room temperature, it gave a median 0.8 of the measured value, and 0.65 to 1.1 for eight in ten. About a quarter of those were measured as diffusivities, which we multiplied by our own heat capacities. For 19 oxide and nitride films the median was 0.8 too, but that range was 0.5 to 1.6, and it predicted the changes between one laboratory's films no better than assuming none. In–Zn and In–Ga–Zn oxides read 0.45 to 0.75, and no oxide of Hf or Zr could be checked. Other temperatures are nearly unchecked, and the cold values can be much lower still, as Si₃N₄'s was at 100 K.", "at_300_k_w_per_m_k": 0.764, "along_x_y_and_z_at_300_k_w_per_m_k": [0.763, 0.76, 0.77], "by_temperature_w_per_m_k": {"100 K": 0.376, "150 K": 0.522, "200 K": 0.629, "250 K": 0.707, "300 K": 0.764, "400 K": 0.838, "500 K": 0.881, "600 K": 0.908}}, "dielectric_response": {"method": "Perturbation theory in r²SCAN+rVV10 by our DFT code, on a shifted 2×2×2 mesh, with the ions' part from the harmonic modes at Γ. One soft mode can dominate that part in a cell.", "known_error": "These weren't themselves checked against measurements. In 356 oxide cells both constants were a median 2% above those of a method in VASP, whose static constant erred by about 25% against measured oxides. That one was 1.6 to 1.8 times too high for five of nine films with much La or Zr, and only 0.4 to 0.6 of the four highest measured constants, those of Nb₂O₅, SrTa₂O₆, LaLuO₃ and a bismuth borate.", "electronic_dielectric_constant": 3.67, "static_dielectric_constant": 13.4, "mean_born_charges_e": {"Hf": 4.79, "O": -2.2, "Si": 3.53, "Zr": 4.85}}, "run_times": ["r²SCAN+rVV10 relaxation, perturbation theory with a field and Allen–Feldman sums in our DFT code (99 atoms): 681 s on 16 vCPUs (AMD EPYC)."]}